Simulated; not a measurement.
{"formula": "VNi5Ga4", "space_group": "P4/mmm", "property": "magnetic ground state among collinear orders", "method": {"name": "r²SCAN", "program": "dft", "known_error": "On metals of V to Ni other than oxides and halides in our tests, it told rightly whether a magnet has a net moment or is an antiferromagnet in 82 of 96, made strong magnets' net moments 14% too large on average, and gave moments to 13 of 22 that have no magnetic order. Its competing phases and elements may have used any of our builds. Put on one zero, their energies agreed within 0.13 meV per atom in nine of ten, but about one magnetic run in fifty ended in another state."}, "notes": ["The moments are spins alone, and a site's is that within a sphere whose radius is about 0.4 of its atom's shortest bond.", "A label such as Ni2 counts that element's sites, in the structure's order.", "Moments that are too large can reverse the polarisation's sign, as they do in iron.", "In our tests r²SCAN made most magnetic metals' net moments too large, a few by over half. A weak moment can be several times too large, and even a large one may not be real."], "caution": "Some of these results are doubtful; see the notes after them.", "structure": {"cell": {"a": 2.806, "c": 15.2}, "sites": [["V", "1a", 0, 0, 0], ["Ni", "1d", 0.5, 0.5, 0.5], ["Ni", "2h", 0.5, 0.5, 0.1052], ["Ni", "2h", 0.5, 0.5, 0.3023], ["Ga", "2g", 0, 0, 0.2021], ["Ga", "2g", 0, 0, 0.4011]], "relaxed_in": "r²SCAN", "starting_structure": "a calculated one from the Alexandria database"}, "values": {"magnetic_order": "ferromagnetic", "kind_of_order_is_decided_in_this_method": true, "net_moment_μB_per_formula_unit": 2.14, "magnetisation_T": 0.21, "site_moments_μB": {"V": 1.22, "Ni2": 0.37}, "spin_polarisation_at_fermi_level_percent": -8, "list_of_orders": [{"order": "parallel spins", "energy_meV_per_magnetic_atom": 0}, {"order": "spins opposed in none of the V–V pairs at 2.81 Å and all at 15.20 Å", "energy_meV_per_magnetic_atom": 2.3}, {"order": "spins opposed in 1/4 of the V–V pairs at 2.81 Å and all at 15.20 Å", "energy_meV_per_magnetic_atom": 46}, {"order": "spins opposed in 1/4 of the V–V pairs at 2.81 Å and none at 15.20 Å", "energy_meV_per_magnetic_atom": 46}, {"order": "spins opposed in all of the V–V pairs at 2.81 Å and all at 15.20 Å", "energy_meV_per_magnetic_atom": 93}]}, "ground_state": {"method": "r²SCAN", "program": "dft", "energy_above_hull_meV_per_atom": 53}, "notes_on_the_results": {"notes": ["By their coarse meshes of k-points, the list's energies can be several meV off.", "The polarisation is averaged over about 0.1 eV, and is negative since it favours the minority spin.", "This is the lowest state found from 11 collinear starts. The list's distances and energies, per V, are from rougher runs with fewer k-points, on the structure relaxed from parallel spins. With the two compared states relaxed and with the full k-points, the best other state lies 4.6 meV per V higher. The list leaves out further states, from +64 up."]}}